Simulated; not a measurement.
{"formula": "Li3Al3SiO8", "space_group": "R-3m", "property": "band gap", "method": {"name": "HSE06, without phonons or spin–orbit coupling, but for the values that name the coupling", "program": "dft"}, "notes": ["HSE06's band edges were sought on its k-mesh, at points where the ground state's bands lie at or near their edges, and where its own levels pointed to a narrower gap. So a place that symmetry doesn't fix is usually taken from those bands, and is only rough.", "Coordinates of k are in the reciprocal axes of the conventional cell."], "structure": {"cell": {"a": 5.541, "c": 14.264}, "sites": [["Li", "9d", 0.5, 0, 0.5], ["Al", "9e", 0.5, 0, 0], ["Si", "3a", 0, 0, 0], ["O", "6c", 0, 0, 0.2634], ["O", "18h", 0.1571, 0.8429, 0.0684]], "relaxed_in": "r²SCAN", "starting_structure": "a calculated one from the Alexandria database"}, "values": {"band_gap_eV": 8.25, "gap_type": "indirect", "valence_top_at": "near k = (0.2, 0.2, 0)", "conduction_bottom_at": "Γ", "least_direct_gap_eV": 8.47, "least_direct_gap_at": "Γ", "band_gap_with_spin_orbit_eV": 8.26}, "ground_state": {"method": "r²SCAN", "program": "dft", "energy_above_hull_meV_per_atom": 57, "band_gap_eV": 7.21, "magnetic_order": "none"}, "notes_on_the_results": {"notes": ["The gap with spin–orbit coupling is HSE06's, plus the 0.01 eV that the coupling adds to the gap in r²SCAN on this structure."], "on_the_method": {"known_error": "In our tests on 19 crystals other than halides to which it gave over 6 eV, HSE06 missed the measured gap, mostly an edge of absorption, by 0.65 eV on average, and was usually too narrow."}}, "run_times": {"this_property": ["HSE06 single point with band energies (15 atoms, 50 k-points, bands at 2 k-points): 11 s on 16 vCPUs (Intel Xeon).", "r²SCAN+SOC single point with band energies (15 atoms, 4×4×4 k-mesh, with a search for the band edges over many further k-points): 6 s on 16 vCPUs (Intel Xeon).", "Together these used 4.5 vCPU-minutes.", "Of these, the runs added for a study of the band edges with spin–orbit coupling (methods run: r²SCAN+SOC) used 96 vCPU-seconds.", "A calculation may also rest on runs that weren't added for it."]}}